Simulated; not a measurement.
{"formula": "C16H10N4O2", "space_group": "P-1", "property": "Bader charges", "method": {"name": "r²SCAN+rVV10, with Bader's analysis of the density", "program": "our DFT code", "known_error": "In our tests on over 100 crystals, our DFT code's and VASP's mean charges of an element differed by 0.01 e in the median, and by about 0.3 e at most, in perchlorates, where our DFT code's match a calculation with all the electrons."}, "notes": ["Sites are numbered by element in the order of the structure's list, and are given only where an element's atoms differ by 0.05 e or more.", "A Bader charge is not an oxidation state: in a salt it's usually smaller, and in an alloy it also counts how the atoms share the space.", "Our own script averages the atoms' charges, and gives any maximum of the density on a bond between two like atoms of a non-metal or metalloid to those atoms.", "The remaining notes are on the crystal's structure and ground state.", "In a crystal of molecules, the gap in r²SCAN+rVV10 was typically 35 to 45% narrower than by G₀W₀ in our tests."], "structure": {"cell": {"a": 7.29, "b": 7.567, "c": 11.962, "alpha": 75.01, "beta": 83.36, "gamma": 80.7}, "sites": [["C", "2i", 0.0348, 0.4505, 0.1482], ["C", "2i", 0.0421, 0.6945, 0.8711], ["C", "2i", 0.0812, 0.1727, 0.0876], ["C", "2i", 0.1473, 0.2883, 0.4674], ["C", "2i", 0.2101, 0.0987, 0.4679], ["C", "2i", 0.2217, 0.992, 0.3873], ["C", "2i", 0.2265, 0.4646, 0.127], ["C", "2i", 0.2266, 0.3412, 0.7791], ["C", "2i", 0.2459, 0.6347, 0.1532], ["C", "2i", 0.2648, 0.1524, 0.7496], ["C", "2i", 0.2701, 0.0174, 0.5796], ["C", "2i", 0.2733, 0.1823, 0.0678], ["C", "2i", 0.2933, 0.8069, 0.4217], ["C", "2i", 0.3441, 0.8325, 0.6145], ["C", "2i", 0.3484, 0.3274, 0.0873], ["C", "2i", 0.3533, 0.729, 0.5333], ["H", "2i", 0.0276, 0.0561, 0.0729], ["H", "2i", 0.0876, 0.3986, 0.3989], ["H", "2i", 0.1893, 0.7043, 0.855], ["H", "2i", 0.1753, 0.0515, 0.301], ["H", "2i", 0.3018, 0.7197, 0.3617], ["H", "2i", 0.3635, 0.0737, 0.0368], ["H", "2i", 0.3719, 0.6948, 0.1488], ["H", "2i", 0.3934, 0.7723, 0.6996], ["H", "2i", 0.4071, 0.5835, 0.5578], ["H", "2i", 0.4969, 0.334, 0.073], ["O", "2i", 0.3248, 0.0148, 0.8202], ["O", "2i", 0.3525, 0.4278, 0.7797], ["N", "2i", 0.0447, 0.3939, 0.8137], ["N", "2i", 0.0864, 0.7173, 0.1883], ["N", "2i", 0.1646, 0.3234, 0.5668], ["N", "2i", 0.2393, 0.1582, 0.6371]], "relaxed_in": "r²SCAN+rVV10", "starting_structure": "a measured one from the Crystallography Open Database"}, "values": {"mean_charges_e": {"C": 0.31, "H": 0.09, "O": -1.19, "N": -0.86}, "charges_of_unlike_sites_e": {"C1": 0.34, "C2": 0.02, "C3": -0.03, "C4": 0.59, "C5": 0.0, "C6": -0.01, "C7": -0.02, "C8": 1.57, "C9": 0.58, "C10": 1.58, "C11": 0.34, "C12": -0.02, "C13": -0.03, "C14": 0.02, "C15": -0.01, "C16": -0.02, "H1": 0.08, "H2": 0.12, "H3": 0.1, "H4": 0.08, "H5": 0.06, "H6": 0.07, "H7": 0.14, "H8": 0.1, "H9": 0.07, "H10": 0.07, "N1": -0.96, "N2": -0.75, "N3": -0.75, "N4": -0.96}, "mean_basin_volumes_Å3": {"C": 10.0, "H": 6.4, "O": 18.4, "N": 12.6}}, "ground_state": {"method": "r²SCAN+rVV10", "program": "our DFT code", "energy_above_hull_meV_per_atom": 279, "magnetic_order": "none"}, "run_times": {"this_property": ["Our DFT code, r²SCAN+rVV10 single point with Bader charges (64 atoms, 75 k-points): 45 s on 16 vCPUs (AMD EPYC)."]}}